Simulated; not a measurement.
{"material": "amorphous As₁₉Se₈₁", "nominal_atomic_percent": {"As": 19.0, "Se": 81.0}, "how_its_cells_were_made": "A learned potential (a NEP) cooled 6 melts of about 100 atoms (starting temperature 1200 K) at 0.7 K/ps, under 0.3 GPa, and another, PET-MAD, annealed them. VASP, in r²SCAN+rVV10 without spin, then relaxed each glass's atoms and volume at 0 K. The melts were cooled under a load, which was chosen to bring six trial glasses near their measured densities. So fast a quench leaves more disorder than a real glass has, and the composition may really crystallise or unmix.", "cell": "Number 1 of 6. One cell's values scatter about the glass's.", "atoms_in_the_cell": {"As": 20, "Se": 84}, "structure": {"method": "A learned potential's quench, last relaxed in r²SCAN+rVV10 by our DFT code.", "cubic_cell_side_angstrom": 14.621, "positions_angstrom": {"As": [[9.6, 9.2, 1.37], [10.17, 2.7, 5.48], [11.39, 3.04, 12.41], [7.0, 14.07, 1.06], [5.66, 1.35, 6.85], [12.89, 1.27, 8.18], [10.04, 12.26, 3.1], [12.59, 10.98, 0.62], [4.29, 7.91, 1.33], [14.22, 7.38, 11.7], [2.72, 10.68, 5.31], [1.21, 5.5, 14.28], [12.34, 4.76, 0.9], [14.51, 0.3, 2.6], [5.28, 14.41, 12.43], [14.61, 14.29, 10.56], [5.12, 7.94, 4.72], [13.79, 4.42, 9.76], [0.16, 13.97, 14.1], [12.94, 7.32, 4.52]], "Se": [[6.29, 2.22, 10.34], [11.47, 0.68, 5.11], [5.77, 1.05, 14.44], [8.68, 8.03, 4.24], [7.56, 9.34, 9.22], [8.17, 10.84, 2.4], [10.98, 9.82, 10.65], [1.54, 4.26, 12.2], [2.19, 13.52, 11.05], [0.42, 10.99, 11.78], [11.9, 3.43, 8.73], [8.34, 2.15, 4.03], [3.0, 9.46, 0.03], [10.76, 3.08, 0.14], [13.99, 5.17, 4.04], [7.07, 8.87, 5.75], [8.57, 13.27, 12.45], [4.51, 1.53, 3.23], [6.87, 11.43, 8.36], [13.13, 12.04, 12.64], [2.95, 5.25, 10.56], [1.19, 9.3, 3.96], [6.82, 4.36, 7.25], [4.91, 3.47, 11.94], [3.11, 0.87, 12.1], [12.53, 6.41, 10.31], [4.23, 13.82, 3.06], [2.48, 2.7, 6.2], [10.42, 10.22, 6.23], [4.85, 9.59, 2.97], [9.13, 3.26, 11.61], [0.53, 12.65, 3.13], [0.37, 7.85, 5.66], [14.36, 3.65, 0.2], [4.46, 1.61, 8.99], [6.2, 11.92, 0.12], [11.77, 10.64, 3.1], [9.45, 12.22, 5.48], [9.36, 5.67, 11.49], [13.48, 1.63, 5.86], [14.16, 9.38, 10.33], [2.37, 2.2, 3.92], [8.7, 9.91, 11.19], [9.14, 14.13, 14.55], [3.78, 10.32, 9.98], [3.05, 4.82, 1.03], [13.65, 8.72, 0.52], [12.26, 10.97, 7.46], [0.4, 5.27, 7.83], [6.24, 4.84, 13.08], [1.64, 6.7, 9.21], [14.37, 1.12, 12.48], [7.76, 0.37, 7.52], [12.32, 3.8, 3.12], [0.48, 1.54, 9.07], [7.84, 8.07, 0.13], [2.99, 8.09, 12.73], [7.35, 6.07, 10.44], [7.29, 4.28, 3.89], [0.55, 13.25, 6.65], [11.4, 11.82, 9.46], [9.27, 0.34, 10.95], [8.06, 6.09, 8.13], [4.71, 5.56, 7.42], [4.79, 8.66, 11.36], [3.43, 4.87, 5.65], [11.57, 6.91, 6.46], [5.37, 12.01, 10.09], [3.8, 8.91, 6.52], [11.5, 0.67, 11.78], [13.7, 12.42, 4.98], [4.79, 13.7, 6.69], [8.72, 5.91, 0.5], [9.19, 2.21, 7.69], [10.51, 10.5, 14.18], [12.5, 7.68, 13.4], [2.59, 6.62, 2.49], [1.51, 11.2, 7.34], [9.75, 6.13, 5.14], [4.26, 12.55, 13.58], [1.67, 0.63, 1.04], [5.78, 13.07, 4.66], [7.03, 4.63, 1.56], [12.87, 14.48, 0.84]]}}, "density": {"method": "The volume that VASP's r²SCAN+rVV10 gave after the learned potential's quench.", "known_error": "It was about 4% under the measured density in 32 chalcogenide glasses and films.", "g_per_cm3": 4.32}, "thermal_conductivity": {"method": "Calculated by the harmonic theory of Allen and Feldman, in r²SCAN+rVV10 without spin, by our plane-wave PAW DFT code. That relaxed the cell's atoms again at its volume, to 0.003 eV/Å, and found its force constants by perturbation theory, at 300 eV and Γ. They were interpolated to 4×4×4 wavevectors. The long-ranged forces of the Born charges are left out in this cell, where the filled and empty levels at that k-point, which may be a defect's, lie within 0.5 eV, and the levels there are smeared by 0.05 eV. A mode's diffusivity sums its couplings to the others by the heat flux, and we gave that sum's delta function a Gaussian's standard deviation of 0.34 meV, which is four spacings of the lower half of the modes. The modes have Bose–Einstein statistics, and the structure is frozen at every temperature. Anharmonicity, the long free paths of sound waves, any electrons' heat and a film's interfaces are left out.", "known_error": "It usually reads low, and it failed its check on changes. For about 35 chalcogenide glasses and films at room temperature, it gave a median of about 0.75 of the measured value, and 0.6 to 1.15 for eight in ten. Most bulk selenides read about 0.7, as did Ge₂Sb₂Te₅, the best-measured film, while one laboratory's films and two Te-rich glasses mostly read high. It followed the changes among bulk Ge–Ga–Se glasses, but among like tellurides it did worse than assuming none. Other temperatures are unchecked, and many such glasses soften or crystallise below 600 K.", "at_300_k_w_per_m_k": 0.138, "along_x_y_and_z_at_300_k_w_per_m_k": [0.141, 0.121, 0.154], "by_temperature_w_per_m_k": {"100 K": 0.127, "150 K": 0.133, "200 K": 0.136, "250 K": 0.138, "300 K": 0.138, "400 K": 0.139, "500 K": 0.14, "600 K": 0.14}}, "run_times": ["r²SCAN+rVV10 relaxation, perturbation theory and Allen–Feldman sums in our DFT code (104 atoms): 1,148 s on 16 vCPUs (AMD EPYC)."]}